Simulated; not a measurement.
{"material": "amorphous Y₄₂Al₃₂Si₂₆ oxide", "family": "silicate, aluminate and oxynitride glasses", "design": {"Al": 32, "Mg": 0, "Sr": 0, "La": 0, "Y": 42, "Sc": 0, "Ta": 0, "Ti": 0, "nitrogen": 0}, "nominal_atomic_percent": {"Y": 15.97, "Al": 12.17, "Si": 9.89, "O": 61.98}, "method": "A learned potential (a NEP fitted to r²SCAN) cooled 16 melts of about 398 atoms from 3544 K at 7 K/ps in LAMMPS. Anions were kept from pairing in the melts, and any percentage of N in the name is of the anions. The densities and neighbours are the potential's, at 300 K, over the 16 that stayed amorphous. The mean coordination counts the anions around a cation, which lie within 2.4 Å of Al, 2.1 Å of Si and 3 Å of Y. The neighbours are counted in the same way. The rest are means over small cells, which the potential quenched faster. r²SCAN in the DFT code relaxed the atoms without spin, in a cell whose volume the potential had set, and HSE06 was run on the result. A gap lies between a cell's highest filled and lowest empty levels at Γ, so tail and defect states count. The formation energy is from the elements' crystals and O₂ and N₂ molecules, with no correction. The quench is many orders of magnitude faster than any real melt's, and the glass has no hydrogen or pores, so a deposited film may be denser or lighter. This composition may crystallise or unmix when it is really melted.", "check_against_measurements": {"summary": "This method's density was compared with 56 measurements on bulk silicate, aluminate and oxynitride glasses, of which 23 were new after the potential's last refit. It was 4% low on average and 11% low at worst, in the only glass with Ta, and a change between two glasses was off by 3.7% (root mean square). Only one glass had Ti, and every one with nitrogen also had Mg, Sr, Sc, Y or La. The number density is the same quantity over the known mean mass, so it has the same errors. No deposited film was compared, and nor was any gap, formation energy or coordination number.", "properties": {"density": {"bar": "met", "least_change_taken_as_resolved": "8%"}, "number density": {"bar": "met", "least_change_taken_as_resolved": "8%"}}}, "density_g_per_cm3": {"mean": 3.837, "standard_error": 0.008}, "atoms_per_nm3": {"mean": 76.59, "standard_error": 0.147}, "mean_coordination": {"mean": 5.224, "standard_error": 0.016}, "formation_energy_ev_per_atom": {"mean": -3.362, "standard_error": 0.006}, "r2scan_gap_ev": {"mean": 4.355, "standard_error": 0.094}, "hse06_gap_ev": {"mean": 5.4, "standard_error": 0.092}, "each_glass_density_g_per_cm3": [3.83, 3.833, 3.896, 3.779, 3.847, 3.822, 3.84, 3.807, 3.858, 3.829, 3.838, 3.85, 3.815, 3.895, 3.85, 3.804], "neighbours": {"Al": {"O": {"number": 4.246, "distance_angstrom": 1.799}}, "Si": {"O": {"number": 4.002, "distance_angstrom": 1.637}}, "Y": {"O": {"number": 6.726, "distance_angstrom": 2.381}}}, "small_cells": {"asked": 6, "relaxed": 6, "with_hse06": 6, "whose_relaxation_ended_early": 0, "with_crystalline_order": 0}, "run_times": ["a learned potential's quench at 7 K/ps in LAMMPS, 4 melts to a run, 4 runs (397 to 400 atoms): 2,935 to 3,519 s each on 4 vCPUs (AMD EPYC, Intel Xeon).", "a learned potential's quench of 6 small cells in LAMMPS (79 atoms): 164 s on 4 vCPUs (Intel Xeon).", "r²SCAN relaxation, 6 runs (79 to 81 atoms): 19 to 61 s each on 16 vCPUs (AMD EPYC, Intel Xeon).", "r²SCAN single point, 6 runs (79 to 81 atoms): 6 to 23 s each on 16 vCPUs (AMD EPYC).", "HSE06 single point, 6 runs (79 to 81 atoms): 13 to 39 s each on 16 vCPUs (AMD EPYC, Intel Xeon)."]}